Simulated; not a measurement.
{"formula": "BiSiTe3", "space_group": "P-31m", "property": "quasiparticle band gap", "method": {"name": "G₀W₀ from r²SCAN, without phonons or spin–orbit coupling, but for the values that name the coupling", "program": "dft", "known_error": "In our tests on nine simple compounds of Tl, Pb or Bi, G₀W₀ from r²SCAN was 0.3 eV too wide on average with spin–orbit coupling."}, "notes": ["Those differ slightly, which adds to the error of any difference between the runs, and can by itself fail a check.", "For the gap with spin–orbit coupling, each band edge is moved as the coupling moves it in r²SCAN.", "The DFT code gives the quasiparticle levels, and our own scripts extrapolate them in plane waves and k-points and interpolate them onto a denser mesh of k-points.", "Coordinates of k are in the reciprocal axes of the conventional cell.", "The remaining notes are on the crystal's structure and ground state.", "The ground state's two gaps alone don't show whether spin–orbit coupling has inverted the bands."], "structure": {"cell": {"a": 7.294, "c": 7.306}, "sites": [["Bi", "2c", "1/3", "2/3", 0], ["Si", "2e", 0, 0, 0.1584], ["Te", "6k", 0.3265, 0, 0.2725]], "relaxed_in": "r²SCAN+rVV10", "starting_structure": "a calculated one, made by putting other elements into a structure from the Materials Project or the Crystallography Open Database and relaxing it with the learned potential PET-OMat"}, "values": {"band_gap_eV": 1.35, "gap_type": "indirect", "valence_top_at": "A", "conduction_bottom_at": "near k = (0.33, 0.33, 0.11)", "least_direct_gap_eV": 1.44, "least_direct_gap_at": "A", "numerical_error_eV": 0.08, "quasiparticle_weight_at_valence_top": 0.77, "quasiparticle_weight_at_conduction_bottom": 0.78, "gap_between_the_same_states_in_r²SCAN_eV": 0.97, "gap_between_the_same_states_with_bare_exchange_eV": 4.7, "band_gap_with_spin_orbit_eV": 0.62, "gap_type_with_spin_orbit": "direct", "conduction_bottom_with_spin_orbit_at": "A", "least_direct_gap_with_spin_orbit_eV": 0.62}, "measured": ["Measured on SiBiTe3 (R-3): band gap 0.25 eV (infrared absorption edge)."], "ground_state": {"method": "r²SCAN+rVV10", "program": "dft", "energy_above_hull_meV_per_atom": 0, "band_gap_eV": 0.95, "band_gap_with_spin_orbit_eV": 0.24, "magnetic_order": "none"}, "notes_on_the_results": {"notes": ["G₀W₀ starts from r²SCAN without rVV10, whose gap on this structure is 0.97 eV.", "On 27 k-points, with the screening and the empty bands cut off at 100 eV, G₀W₀'s gap is an unconverged 1.23 eV. Extrapolating the mesh, from 12 and 27 points, changes that by +0.05 eV. Extrapolating the basis, by runs with harder PAW files and cutoffs of up to 260 eV on a coarser mesh, and by a remainder that is fitted to higher cutoffs in small cells, changes it by +0.07 eV. An edge lies between the mesh's points, where the correction is interpolated. The numerical error is about ±0.08 eV, mostly from the basis.", "With the coupling, r²SCAN's least direct gap is 0.25 eV. Its bands are taken not to be inverted, since the states on the gap's two sides don't exchange their weights on the elements."]}, "run_times": {"this_property": ["G₀W₀@r²SCAN quasiparticle energies with their ground state, 2 runs (10 atoms, 831 bands, 100 eV screening cutoff): 11 s (3 k-points) and 19 s (12 k-points) on 4 vCPUs (AMD EPYC).", "G₀W₀@r²SCAN quasiparticle energies with their ground state (10 atoms, 3×3×3 k-mesh, 831 bands, 100 eV screening cutoff): 21 s on 16 vCPUs (Intel Xeon).", "G₀W₀@r²SCAN quasiparticle energies with their ground state, 2 runs (10 atoms, 3 k-points): 81 s (897 bands, 105 eV screening cutoff) and 6.0 min (1,695 bands, 165 eV screening cutoff) on 4 vCPUs (AMD EPYC).", "G₀W₀@r²SCAN quasiparticle energies with their ground state (10 atoms, 3 k-points, 3,279 bands, 260 eV screening cutoff): 12 min on 16 vCPUs (Intel Xeon).", "r²SCAN+rVV10 single point with band energies, 2 runs (10 atoms, 4×4×4 k-mesh): 10 s (bands at 1 k-point) and 12 s (bands at 7 k-points) on 4 vCPUs (Intel Xeon).", "r²SCAN single point, 2 runs (10 atoms): 8 s (4×4×4 k-mesh) and 16 s (5×5×5 k-mesh) on 4 vCPUs (Intel Xeon).", "r²SCAN single point with band energies, 4 runs (10 atoms, 4×4×4 k-mesh): from 8 s (bands at 10 k-points) to 12 s (bands at 34 k-points) on 4 vCPUs, summing to 39 s.", "r²SCAN+SOC single point with band energies (10 atoms, 4×4×4 k-mesh, with a search for the band edges over many further k-points): 68 s on 4 vCPUs (Intel Xeon Platinum 8259CL).", "r²SCAN+SOC single point with band energies (10 atoms, 4×4×4 k-mesh, bands at 8 k-points): 12 s on 16 vCPUs (Intel Xeon).", "Together these used 4.1 vCPU-hours."]}}